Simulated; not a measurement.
{"formula": "Zr5Sn2Ge2", "space_group": "Cmce", "property": "electric field gradients and quadrupole couplings", "method": {"name": "r²SCAN", "program": "dft", "known_error": "In our tests on 74 crystals, 83 quadrupole couplings of various elements lay typically 10% from the measured ones, and within 25% four times in five, though small ones can be far off."}, "notes": ["The gradients are for atoms at rest. Vzz is the tensor's principal value of largest size. A coupling is the size of eQVzz/h, for the isotope's tabulated quadrupole moment Q (Stone, IAEA, INDC(NDS)-0833, 2021). A site's number counts its element's sites in the structure's order.", "Spin–orbit coupling is left out, which can move the gradients at and beside Sn. In our tests it moved some heavy elements' by next to nothing, and Bi's in Bi₂Se₃ by over half."], "caution": "Some of these results are doubtful; see the notes after them.", "values": {"sites": {"Zr1": {"Vzz_1e21_V_per_m2": -1.22, "asymmetry": 0.78, "isotope": "91Zr", "quadrupole_coupling_size_MHz": 5.17, "highest_NQR_line_MHz": 1.42}, "Zr2": {"Vzz_1e21_V_per_m2": 3.86, "asymmetry": 0.6, "isotope": "91Zr", "quadrupole_coupling_size_MHz": 16.4, "highest_NQR_line_MHz": 4.64}, "Sn": {"Vzz_1e21_V_per_m2": 14.9, "asymmetry": 0.43}, "Ge": {"Vzz_1e21_V_per_m2": 7.44, "asymmetry": 0.11, "Vzz_axis": "towards a neighbouring Ge", "isotope": "73Ge", "quadrupole_coupling_size_MHz": 35.2, "highest_NQR_line_MHz": 5.87}}}, "structure": {"cell": {"a": 14.331, "b": 7.393, "c": 7.299}, "sites": [["Zr", "4a", 0, 0, 0], ["Zr", "16g", 0.1255, 0.1673, 0.3307], ["Sn", "8d", 0.2108, 0, 0], ["Ge", "8f", 0, 0.13, 0.6297]], "relaxed_in": "r²SCAN", "starting_structure": "a calculated one from the Alexandria database"}, "ground_state": {"method": "r²SCAN", "program": "dft", "energy_above_hull_meV_per_atom": 84, "magnetic_order": "none"}, "notes_on_the_results": {"notes": ["Among the atoms of Ge, Vzz lies along 2 different directions.", "By Löwdin's projections, Ge's p orbital along the axis of Vzz holds 0.92 electrons, and the two across it 1.11 each on average. These counts move charge from anions to cations, so they compare only between sites with like neighbours, and to about 0.03 electron. In our tests an imbalance of under 0.2 electron followed the gradient poorly.", "At Zr1, Zr2 and Sn, a coarser mesh of k-points may change the gradient by up to a quarter, or by 0.04 × 10²¹ V/m² where it is small."]}, "run_times": {"this_property": ["r²SCAN single point with electric field gradients, 2 runs (18 atoms): 10 s (256 k-points) and 41 s (560 k-points) on 16 vCPUs.", "r²SCAN single point (18 atoms, 256 k-points): 36 s on 16 vCPUs (Intel Xeon).", "Together these used 23 vCPU-minutes."]}}